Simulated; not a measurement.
{"formula": "KBe2PH2", "space_group": "Cmcm", "property": "effective masses", "method": {"name": "r²SCAN without spin–orbit coupling or phonons, as the bare bands' conductivity masses, averaged over each edge's carriers at 300 K", "program": "The DFT code and BoltzTraP2 26.3.1", "known_error": "In our tests against HSE06 with spin–orbit coupling, r²SCAN's mean masses were 8% off for the electrons of 12 semiconductors and 13% off for the holes of nine, which were mostly too light."}, "notes": ["A carrier's mass is the harmonic mean over directions.", "The distance to the next band is the least at one k-point, among the states within 0.1 eV of the edge.", "Coordinates of k are in the reciprocal axes of the conventional cell.", "The remaining notes are on the crystal's structure and ground state.", "The gap in r²SCAN is typically 20 to 30% too narrow, by our tests."], "values": {"electron_mass_mₑ": 0.62, "electron_masses_by_direction_mₑ": {"along a": 0.39, "along b": 0.73, "along c": 1.1}, "electron_density_of_states_mass_mₑ": 0.7, "effective_density_of_conduction_states_at_300_K_per_cm3": 1.5e+19, "conduction_bottom_at": "zone-boundary point k = (0, 1, 0)", "distance_to_the_next_conduction_band_eV": 0.77, "hole_mass_mₑ": 1.0, "hole_masses_by_direction_mₑ": {"along a": 0.53, "along c": 1.5, "along b": 3.3}, "hole_density_of_states_mass_mₑ": 1.3, "effective_density_of_valence_states_at_300_K_per_cm3": 3.7e+19, "valence_top_at": "Γ", "distance_to_the_next_valence_band_eV": 0.31}, "structure": {"cell": {"a": 6.917, "b": 11.982, "c": 4.342}, "sites": [["K", "4c", 0, 0.1767, 0.25], ["Be", "8e", 0.3349, 0, 0], ["P", "4c", 0, 0.6238, 0.25], ["H", "8g", 0.2057, 0.9532, 0.25]], "relaxed_in": "r²SCAN", "starting_structure": "a calculated one from the Alexandria database"}, "ground_state": {"method": "r²SCAN", "program": "dft", "energy_above_hull_meV_per_atom": 0, "magnetic_order": "none"}, "run_times": {"this_property": ["r²SCAN single point with band energies (12 atoms, 48 k-points, bands at 60 k-points): 10 s on 4 vCPUs (AMD EPYC).", "r²SCAN single point with band energies, 4 runs (12 atoms, 48 k-points): from 7 s (bands at 176 k-points) to 9 s (bands at 320 k-points) on 16 vCPUs (AMD EPYC), summing to 31 s.", "BoltzTraP2, band interpolation and Boltzmann transport (12 atoms, 3 bands, 432 irreducible k-points): 4 s on 4 vCPUs (Intel Xeon).", "Together these used 9.2 vCPU-minutes."]}}